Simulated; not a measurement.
{"material": "amorphous Hf₀.₆Pr₀.₄O₁.₃₁N₀.₃₃ on monolayer MoSe₂", "family": "amorphous insulators on monolayer channels", "design": {"channel": "MoSe2", "host": "Hf", "guest": "Pr", "share": 0.4, "nitrogen": 0.2}, "what": "one cell of amorphous Hf₀.₆Pr₀.₄O₁.₃₁N₀.₃₃", "formula": "Hf23Pr15N13O49", "method": "Quenched from the melt with the learned potential PET-MAD, which also gave the vibrations, and relaxed with its cell in r²SCAN (our DFT code). The gap with vibrations is from one snapshot, so its difference from the gap at rest is noisy. A gap is at Γ. It passes over one filled level for every 20 anions, and up to as many empty ones that are spread over fewer than ten atoms. The optical permittivity is from r²SCAN in VASP.", "check_against_measurements": {"summary": "This method failed its check, against 20 barriers for holes by photoemission on MoS₂ and WS₂ of one or more layers. A change of insulator was 1.31 eV off (root mean square), where 0.5 was allowed and predicting no change gives 1.28. The values were 1.0 eV off, and the worst, one each of TiO₂ and ZnO, 2.5 eV. Three changes of channel on silica were 0.95 eV off, against 0.57. Six conduction edges by internal photoemission were from 0.4 eV too low to 1.4 eV too high. These figures are from before hydrogen was tethered to the anions in the melt. The channel's gap, which the barrier for electrons subtracts, is unchecked, as are the density, the permittivity and the bonds.", "properties": {}}, "known_limit": "Where our DFT code holds a lanthanide's 4f shell in the core, it uses pslibrary's PAW files with an added f projector. That projector was set by agreement with VASP, so a repeat in VASP isn't wholly independent.", "caveats": ["The learned potential treated Pr as La. DFT has Pr with its 4f shell in the core, so the edges leave out any 4f levels.", "By our own rule, a cell is partly crystallised if its cations' strongest Bragg peak is over half a perfect crystal's. Glassy ones have 0.15 to 0.4 of it, and some lie between.", "The hybrid's gaps of these glasses can miss those of real films by about 2 eV either way. Silica's is 9.9 eV against a measured 8.9 (Afanas'ev and Stesmans, 2000)."], "quench_ps": 14.1, "partly_crystallised": false, "density_g_cm3": 8.278, "optical_permittivity_zz": 4.758, "gap_ev": {"r2scan": 3.242, "hse06": 4.032, "dielectric_dependent_pbe0": 4.457, "dielectric_dependent_pbe0_with_vibrations": 4.344}, "cations": {"Hf": {"anions_around": 5.783, "median_bond_angstrom": 2.099}, "Pr": {"anions_around": 7.0, "median_bond_angstrom": 2.521}}, "largest_force_left_ev_angstrom": 0.038, "structure_from_learned_potential": {"lattice_angstrom": [[11.327, 0.0, 0.0], [0.0, 11.327, 0.0], [0.0, 0.0, 11.327]], "sites_fractional": [["O", 0.0572, 0.0869, 0.5477], ["Hf", 0.2631, 0.917, 0.1348], ["Hf", 0.3726, 0.9709, 0.8722], ["O", 0.5144, 0.5309, 0.9044], ["Hf", 0.2572, 0.763, 0.4187], ["N", 0.4908, 0.015, 0.7092], ["O", 0.915, 0.7112, 0.4066], ["Hf", 0.5326, 0.2627, 0.3049], ["O", 0.8802, 0.417, 0.217], ["Pr", 0.429, 0.2342, 0.7129], ["Hf", 0.2172, 0.3416, 0.3308], ["O", 0.5183, 0.2205, 0.4844], ["O", 0.1606, 0.7275, 0.5632], ["O", 0.2455, 0.8668, 0.9649], ["N", 0.1848, 0.9039, 0.3117], ["Hf", 0.8766, 0.2975, 0.3538], ["O", 0.9489, 0.971, 0.3294], ["O", 0.1234, 0.6603, 0.3258], ["Hf", 0.7897, 0.0179, 0.2505], ["O", 0.2635, 0.1811, 0.5899], ["O", 0.4107, 0.6617, 0.5884], ["Hf", 0.3733, 0.535, 0.2047], ["O", 0.7176, 0.9128, 0.3803], ["O", 0.6005, 0.8297, 0.5712], ["O", 0.6975, 0.1229, 0.1334], ["N", 0.8594, 0.3796, 0.8588], ["O", 0.4977, 0.233, 0.1228], ["O", 0.0453, 0.4142, 0.6681], ["O", 0.1283, 0.0428, 0.1206], ["Pr", 0.673, 0.9226, 0.8042], ["Pr", 0.8392, 0.2685, 0.06], ["Pr", 0.511, 0.7329, 0.0139], ["O", 0.5203, 0.0743, 0.3006], ["O", 0.7915, 0.2096, 0.6253], ["O", 0.2748, 0.898, 0.724], ["O", 0.6764, 0.3644, 0.3246], ["Pr", 0.0095, 0.0142, 0.9559], ["O", 0.6706, 0.5881, 0.6873], ["Hf", 0.0779, 0.095, 0.2903], ["O", 0.8099, 0.6325, 0.1304], ["O", 0.238, 0.3584, 0.8604], ["O", 0.8727, 0.9678, 0.0908], ["O", 0.306, 0.6143, 0.7965], ["Pr", 0.5525, 0.7849, 0.3397], ["Hf", 0.7105, 0.5219, 0.2257], ["O", 0.9311, 0.1711, 0.2155], ["Pr", 0.6533, 0.0527, 0.5184], ["Hf", 0.1088, 0.2796, 0.5718], ["Hf", 0.8259, 0.7988, 0.0591], ["O", 0.9378, 0.6626, 0.6821], ["Hf", 0.2648, 0.5208, 0.9338], ["Pr", 0.3475, 0.0682, 0.4213], ["O", 0.8646, 0.4255, 0.4764], ["Hf", 0.5401, 0.3713, 0.9947], ["N", 0.3912, 0.8779, 0.4615], ["N", 0.2185, 0.4223, 0.4992], ["Pr", 0.1187, 0.7474, 0.7736], ["Pr", 0.829, 0.5942, 0.8376], ["N", 0.2464, 0.1755, 0.2759], ["N", 0.0517, 0.2702, 0.3945], ["O", 0.3609, 0.0484, 0.0603], ["N", 0.802, 0.9488, 0.6369], ["Pr", 0.2553, 0.2262, 0.0398], ["Hf", 0.3736, 0.5057, 0.486], ["O", 0.1969, 0.4477, 0.1953], ["O", 0.0417, 0.2465, 0.9852], ["Hf", 0.9197, 0.0709, 0.6648], ["O", 0.9308, 0.798, 0.9153], ["Hf", 0.5389, 0.036, 0.1224], ["Hf", 0.02, 0.8091, 0.3063], ["Pr", 0.6751, 0.4434, 0.5297], ["Hf", 0.05, 0.3644, 0.8446], ["Hf", 0.4894, 0.5946, 0.7374], ["Hf", 0.1841, 0.0566, 0.7007], ["O", 0.3135, 0.639, 0.0707], ["N", 0.0823, 0.5333, 0.9323], ["N", 0.2815, 0.1168, 0.8393], ["O", 0.6732, 0.6011, 0.3881], ["Hf", 0.756, 0.2543, 0.7914], ["O", 0.5467, 0.5889, 0.1723], ["N", 0.3683, 0.6365, 0.3525], ["Pr", 0.0343, 0.5656, 0.5133], ["N", 0.5879, 0.2719, 0.8532], ["N", 0.4073, 0.3933, 0.3329], ["O", 0.6841, 0.4117, 0.0805], ["O", 0.0598, 0.1991, 0.7392], ["Hf", 0.4383, 0.8481, 0.6322], ["O", 0.9957, 0.7693, 0.1418], ["O", 0.536, 0.9544, 0.958], ["O", 0.6699, 0.8836, 0.1551], ["O", 0.7708, 0.1529, 0.3775], ["Pr", 0.0313, 0.5629, 0.1402], ["O", 0.496, 0.7693, 0.7971], ["O", 0.4314, 0.869, 0.1768], ["Pr", 0.7881, 0.7605, 0.5493], ["O", 0.3717, 0.4115, 0.0484], ["O", 0.8336, 0.1035, 0.8437], ["O", 0.0417, 0.9598, 0.755], ["O", 0.7036, 0.7496, 0.933], ["O", 0.4755, 0.4415, 0.6271]]}, "structure_after_r2scan": {"lattice_angstrom": [[11.409, -0.134, 0.159], [-0.134, 11.066, -0.163], [0.159, -0.163, 11.421]], "sites_fractional": [["O", 0.0606, 0.0791, 0.5498], ["Hf", 0.2559, 0.9059, 0.1281], ["Hf", 0.3713, 0.9671, 0.873], ["O", 0.5253, 0.5368, 0.9076], ["Hf", 0.2486, 0.763, 0.4182], ["N", 0.5037, 0.0182, 0.706], ["O", 0.9146, 0.7077, 0.4145], ["Hf", 0.5316, 0.2643, 0.3038], ["O", 0.8822, 0.4217, 0.2177], ["Pr", 0.4372, 0.2292, 0.709], ["Hf", 0.2139, 0.345, 0.3289], ["O", 0.5359, 0.235, 0.4872], ["O", 0.1658, 0.7199, 0.566], ["O", 0.2374, 0.8601, 0.956], ["N", 0.1803, 0.9099, 0.3128], ["Hf", 0.8797, 0.3016, 0.3538], ["O", 0.9418, 0.9718, 0.3241], ["O", 0.1183, 0.6572, 0.3229], ["Hf", 0.7868, 0.0216, 0.2475], ["O", 0.2677, 0.1767, 0.5878], ["O", 0.421, 0.6601, 0.5943], ["Hf", 0.3741, 0.5399, 0.2064], ["O", 0.7144, 0.9153, 0.3696], ["O", 0.5947, 0.8315, 0.5455], ["O", 0.6914, 0.1252, 0.1373], ["N", 0.8639, 0.3791, 0.8689], ["O", 0.494, 0.2315, 0.1213], ["O", 0.0443, 0.4127, 0.6737], ["O", 0.1265, 0.0356, 0.1155], ["Pr", 0.6735, 0.9317, 0.8099], ["Pr", 0.8373, 0.2689, 0.0638], ["Pr", 0.5237, 0.7393, 0.0185], ["O", 0.5116, 0.0761, 0.3026], ["O", 0.8031, 0.2019, 0.6286], ["O", 0.2797, 0.8961, 0.7238], ["O", 0.676, 0.3673, 0.3174], ["Pr", 0.0124, 0.0202, 0.9524], ["O", 0.6734, 0.5877, 0.6841], ["Hf", 0.0756, 0.0941, 0.2838], ["O", 0.8128, 0.6285, 0.1221], ["O", 0.2384, 0.3606, 0.8666], ["O", 0.8679, 0.973, 0.0834], ["O", 0.3135, 0.615, 0.8034], ["Pr", 0.547, 0.7873, 0.3383], ["Hf", 0.7096, 0.527, 0.2259], ["O", 0.9326, 0.1739, 0.2136], ["Pr", 0.6584, 0.0501, 0.5204], ["Hf", 0.1112, 0.278, 0.5738], ["Hf", 0.8301, 0.7978, 0.0552], ["O", 0.9382, 0.6611, 0.6798], ["Hf", 0.2672, 0.5265, 0.9404], ["Pr", 0.336, 0.0671, 0.4129], ["O", 0.8574, 0.4289, 0.4804], ["Hf", 0.5429, 0.3739, 0.9926], ["N", 0.3813, 0.8801, 0.4654], ["N", 0.2157, 0.4224, 0.5025], ["Pr", 0.1204, 0.742, 0.78], ["Pr", 0.8298, 0.5952, 0.8337], ["N", 0.242, 0.1788, 0.2675], ["N", 0.05, 0.27, 0.3994], ["O", 0.3533, 0.0431, 0.057], ["N", 0.7999, 0.9393, 0.6367], ["Pr", 0.2538, 0.228, 0.0405], ["Hf", 0.3718, 0.5058, 0.4916], ["O", 0.197, 0.4444, 0.1902], ["O", 0.0421, 0.2447, 0.9865], ["Hf", 0.9229, 0.0605, 0.6659], ["O", 0.9424, 0.7883, 0.917], ["Hf", 0.529, 0.0391, 0.123], ["Hf", 0.0149, 0.8096, 0.313], ["Pr", 0.6611, 0.434, 0.5212], ["Hf", 0.0538, 0.3656, 0.8484], ["Hf", 0.4929, 0.5955, 0.7421], ["Hf", 0.1884, 0.0542, 0.7011], ["O", 0.3162, 0.65, 0.0805], ["N", 0.0879, 0.5421, 0.9337], ["N", 0.2857, 0.1162, 0.8387], ["O", 0.6672, 0.6048, 0.3894], ["Hf", 0.7623, 0.2544, 0.792], ["O", 0.5476, 0.5977, 0.1777], ["N", 0.3638, 0.6359, 0.3592], ["Pr", 0.0297, 0.5612, 0.5163], ["N", 0.5931, 0.2741, 0.8491], ["N", 0.4061, 0.3945, 0.335], ["O", 0.6818, 0.4106, 0.0834], ["O", 0.0672, 0.1956, 0.7433], ["Hf", 0.4413, 0.8482, 0.6275], ["O", 0.993, 0.7731, 0.1488], ["O", 0.5322, 0.9569, 0.9598], ["O", 0.664, 0.8701, 0.1473], ["O", 0.7695, 0.1582, 0.3765], ["Pr", 0.0297, 0.5639, 0.1406], ["O", 0.5014, 0.7768, 0.7961], ["O", 0.4247, 0.8724, 0.175], ["Pr", 0.7761, 0.7434, 0.5515], ["O", 0.3762, 0.4147, 0.0477], ["O", 0.8328, 0.1014, 0.8474], ["O", 0.0443, 0.9538, 0.7553], ["O", 0.7121, 0.7544, 0.9252], ["O", 0.4703, 0.4387, 0.6314]]}, "run_times": ["r²SCAN and HSE06 on the channel in our DFT code, 2 runs (3 to 12 atoms): 10 to 58 s each on 16 vCPUs (AMD EPYC).", "melt, quench and vibrations of the glass with PET-MAD, 6 runs (100 atoms): 880 to 1,924 s each on 4 vCPUs (AMD EPYC, Intel Xeon).", "r²SCAN relaxation of the glass in our DFT code, 6 runs (100 atoms): 159 to 1,098 s each on 16 vCPUs (AMD EPYC).", "levels of the glass in our DFT code, once with HSE06 and twice with dielectric-dependent PBE0, 6 runs (100 atoms): 478 to 856 s each on 16 vCPUs (AMD EPYC, Intel Xeon).", "melt and quench of the film with PET-MAD, 16 runs (130 atoms): 857 to 2,210 s each on 4 vCPUs (AMD EPYC, Intel Xeon).", "relaxation of the sheet on the film with PET-MAD and D3, 16 runs (166 atoms): 291 to 896 s each on 4 vCPUs (AMD EPYC, Intel Xeon).", "r²SCAN+rVV10 relaxation of the stack in our DFT code, 16 runs (166 atoms): 149 to 264 s each on 16 vCPUs (AMD EPYC, Intel Xeon)."]}